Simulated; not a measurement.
{"formula": "Rb2GeOSeS", "space_group": "C2/m", "property": "refractive index and optical absorption", "method": {"name": "r²SCAN+rVV10 by independent particles, moved to HSE06's gap, without excitons, local fields, phonons or spin–orbit coupling", "program": "dft", "known_error": "In our tests on 54 crystals with direct gaps over 1.2 eV, it missed the refractive index measured below the gap by 3% on average, while Abbe numbers were about a quarter too high, and absorption near the edge was often only half the measured."}, "notes": ["The onsets share the error of HSE06's gap. In our tests on 150 semiconductors to which it gave 1 to 4 eV, HSE06 missed the measured gap by 0.3 eV on average, and was up to about 1 eV too narrow in ionic ones.", "The remaining notes are on the crystal's structure and ground state.", "The gap in r²SCAN+rVV10 is typically 20 to 30% too narrow, by our tests."], "caution": "Some of these results are doubtful; see the notes after them.", "structure": {"cell": {"a": 14.156, "b": 6.716, "c": 9.652, "beta": 131.14}, "sites": [["Rb", "4i", 0.068, 0, 0.3002], ["Rb", "4i", 0.3201, 0, 0.2101], ["Ge", "4i", 0.3897, 0, 0.8289], ["O", "4g", 0, 0.3097, 0], ["Se", "4i", 0.2021, 0, 0.7636], ["S", "4i", 0.3829, 0, 0.5999]], "relaxed_in": "r²SCAN+rVV10", "starting_structure": "a calculated one from the Open Quantum Materials Database"}, "values": {"refractive_index_at_long_wavelengths": 1.86, "electronic_permittivity": 3.46, "refractive_index_at_589_nm": 1.91, "refractive_index_at_589_nm_by_polarisation": {"along b": 1.78, "at 53° from c": 1.89, "at 12° from a": 2.06}, "birefringence_at_long_wavelengths": 0.24, "birefringence_at_589_nm": 0.279, "abbe_number": 22, "onset_of_direct_absorption_at_1_per_μm_eV": 3.83, "onset_above_band_gap_eV": 0.21, "onset_of_direct_absorption_at_10_per_μm_eV": 4.86, "direct_absorption_at_589_nm_per_μm": 0, "efficiency_of_an_ideal_solar_cell_0.5_μm_thick_by_direct_absorption_percent": 0.3}, "ground_state": {"method": "r²SCAN+rVV10", "program": "dft", "energy_above_hull_meV_per_atom": 25, "magnetic_order": "none"}, "notes_on_the_results": {"notes": ["Every transition is moved up by 0.68 eV, which makes the least direct gap 3.67 eV, as in HSE06. The band gap in HSE06 is 3.62 eV, and without phonons nothing is absorbed between the two.", "The transition across r²SCAN+rVV10's least direct gap, at Γ, is weak: its Kane energy 2|p|²/m is 0.97 eV, as a mean over polarisations. That is summed over the 2 transitions within about 0.03 eV of the lowest. The first transition at that point whose mean Kane energy is 1 eV or more lies 0.36 eV higher.", "Some polarisation reaches 1 per μm at 3.71 eV, and at 4.20 eV all of them do, a spread of 0.49 eV. The first polarisation lies at 14° from c and the last along b, 90° apart.", "Up to 11 eV, the mean ε₂, smoothed by 0.1 eV, has peaks of 4.3 at 5.7 eV, 6.3 at 7.4 eV and 4.4 at 9.2 eV.", "Spin–orbit coupling, which is left out, narrows the band gap by 0.05 eV, and may move the onsets by as much."]}, "run_times": {"this_property": ["HSE06 single point with band energies (12 atoms, 36 k-points, bands at 5 k-points): 27 s on 16 vCPUs (AMD EPYC).", "r²SCAN+rVV10 single point with independent-particle optics (12 atoms, 45 k-points, 122 bands, k·p interpolation between the k-points): 97 s on 4 vCPUs (Intel Xeon).", "r²SCAN+rVV10 single point with independent-particle optics (12 atoms, 45 k-points, 1 k-point for the optics, 27 empty bands): 39 s on 4 vCPUs (Intel Xeon).", "Together these used 16 vCPU-minutes."]}}